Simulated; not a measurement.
{"formula": "Ba4PbTeBr2", "space_group": "P2/m", "property": "band gap", "method": {"name": "HSE06, without phonons or spin–orbit coupling, but for the values that name the coupling", "program": "dft", "known_error": "In our tests HSE06 closed several narrow gaps, of up to 0.3 eV, and an optical one of 0.75 eV. A zero can also be false where the real crystal has a lower symmetry."}, "notes": ["The calculation keeps the crystal's symmetry, so it could miss a gap that needs orbitals or charges to order, or atoms to pair."], "values": {"band_gap_eV": 0.0, "band_gap_with_spin_orbit_eV": 0.0}, "structure": {"cell": {"a": 8.172, "b": 4.995, "c": 8.688, "beta": 110.67}, "sites": [["Ba", "2m", 0.2423, 0, 0.7566], ["Ba", "2n", 0.243, 0.5, 0.2417], ["Pb", "1a", 0, 0, 0], ["Te", "1f", 0, 0.5, 0.5], ["Br", "1e", 0.5, 0.5, 0], ["Br", "1g", 0.5, 0, 0.5]], "relaxed_in": "r²SCAN+rVV10", "starting_structure": "a calculated one from the Alexandria database"}, "ground_state": {"method": "r²SCAN+rVV10", "program": "dft", "energy_above_hull_meV_per_atom": 53, "band_gap_eV": 0.0, "band_gap_with_spin_orbit_eV": 0.0, "magnetic_order": "none"}, "notes_on_the_results": {"notes": ["The bands touch, cross or nearly do, so any gap is under 0.05 eV.", "The band edges aren't followed once the gap has closed, so how far the bands overlap or have crossed is unknown.", "When HSE06 is made self-consistent with spin–orbit coupling, any gap is still under 0.05 eV.", "The remaining notes are on the crystal's structure and ground state.", "Spin–orbit coupling takes the ground state's density of states at the Fermi level from 0.22 to 0.28 per eV per atom."]}, "run_times": {"this_property": ["HSE06 single point with band energies (8 atoms, 48 k-points, bands at 10 k-points): 28 s on 16 vCPUs (Intel Xeon).", "HSE06+SOC single point with band energies (8 atoms, 48 k-points, bands at 4 k-points): 64 s on 32 vCPUs (AMD EPYC).", "Together these used 42 vCPU-minutes."]}}